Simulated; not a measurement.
{"formula": "C12H12AgCuN3O7", "space_group": "P-1", "property": "band gap", "method": {"name": "HSE06, without phonons or spin–orbit coupling", "program": "dft", "known_error": "In our tests on nine magnetic oxides of copper, HSE06's gap was always wider than the measured one, by 1.4 eV on average."}, "notes": ["Excitations within a partly filled d shell can absorb light far below this gap.", "Coordinates of k are in the reciprocal axes of the conventional cell.", "The remaining notes are on the crystal's structure and ground state.", "r²SCAN+rVV10 can choose the wrong magnetic order, or give one to a crystal that really has none."], "caution": "The crystal's structure or ground state is in some doubt; see the notes after the results.", "values": {"band_gap_eV": 3.73, "gap_type": "direct", "valence_top_at": "zone-boundary point k = (0.5, 0, −0.5)", "conduction_bottom_at": "zone-boundary point k = (0.5, 0, −0.5)", "least_direct_gap_eV": 3.73, "sizes_of_the_largest_moments_within_atomic_spheres_μB": {"Cu": 0.75}}, "structure": {"cell": {"a": 7.651, "b": 8.145, "c": 13.369, "alpha": 90.1, "beta": 99.33, "gamma": 116.65}, "sites": [["Ag", "2i", 0.0831, 0.0984, 0.3184], ["Cu", "2i", 0.1, 0.5553, 0.8338], ["C", "2i", 0.0734, 0.6703, 0.354], ["C", "2i", 0.0814, 0.879, 0.1161], ["C", "2i", 0.0849, 0.7794, 0.0314], ["C", "2i", 0.0911, 0.3051, 0.0447], ["C", "2i", 0.1186, 0.3556, 0.6323], ["C", "2i", 0.1354, 0.29, 0.5391], ["C", "2i", 0.2507, 0.7753, 0.4354], ["C", "2i", 0.2641, 0.7651, 0.0293], ["C", "2i", 0.2724, 0.2907, 0.0287], ["C", "2i", 0.2943, 0.4369, 0.7091], ["C", "2i", 0.432, 0.8536, 0.1173], ["C", "2i", 0.4862, 0.4599, 0.6837], ["O", "2i", 0.1022, 0.6063, 0.276], ["O", "2i", 0.1041, 0.3977, 0.1232], ["O", "2i", 0.1763, 0.8027, 0.7464], ["O", "2i", 0.2874, 0.6817, 0.9576], ["O", "2i", 0.2948, 0.4896, 0.7976], ["O", "2i", 0.2984, 0.0191, 0.647], ["O", "2i", 0.4366, 0.8391, 0.6838], ["N", "2i", 0.0845, 0.9649, 0.1861], ["N", "2i", 0.151, 0.2371, 0.4621], ["N", "2i", 0.3074, 0.8873, 0.6914], ["H", "2i", 0.2348, 0.8777, 0.4805], ["H", "2i", 0.235, 0.1521, -0.0013], ["H", "2i", 0.2705, 0.6783, 0.4872], ["H", "2i", 0.3377, 0.3841, 0.9714], ["H", "2i", 0.3837, 0.8423, 0.4017], ["H", "2i", 0.3814, 0.33, 0.0987], ["H", "2i", 0.3805, 0.8056, 0.1884], ["H", "2i", 0.3978, 0.4931, 0.2489], ["H", "2i", 0.4703, 0.3317, 0.649], ["H", "2i", 0.4473, 0.1782, 0.8911], ["H", "2i", 0.4859, 1.0032, 0.1222], ["H", "2i", 0.4706, 0.4368, 0.3718]], "relaxed_in": "r²SCAN+rVV10", "starting_structure": "a measured one from the Crystallography Open Database"}, "ground_state": {"method": "r²SCAN+rVV10", "program": "dft", "energy_above_hull_meV_per_atom": 371, "band_gap_eV": 1.62, "magnetic_order": "ferromagnetic", "kind_of_order_is_decided_in_this_method": false}, "notes_on_the_results": {"notes": ["Both edges belong to the minority spin.", "The valence bands are as high at the zone-boundary point k = (0.5, 0, 0), to within 0.01 eV.", "The conduction bands are as low at the zone-boundary point k = (0.5, −0.5, 0), to within 0.01 eV.", "The remaining notes are on the crystal's structure and ground state.", "Its volume ends 5% smaller than in the measured structure from which it began. The calculation leaves out thermal and zero-point expansion.", "The magnetic order is undecided, since the lowest states are too close to rank with confidence."]}, "run_times": {"this_property": ["HSE06 single point with band energies (72 atoms, 12 k-points, bands at 6 k-points, spin-polarised): 76 s on 32 vCPUs (AMD EPYC)."]}}